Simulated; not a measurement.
{"formula": "Cu3GeO4", "space_group": "Pmn2_1", "property": "infrared spectrum", "method": {"name": "PBEsol+U (U = 7 eV on Cu), from the harmonic vibrations at Γ and the Born charges", "program": "dft", "known_error": "In our tests of r²SCAN on 200 measured infrared and Raman lines of 41 crystals, half of the frequencies were within 1.6% and nine in ten within 7%, soft ones worst, but no intensity was compared with a measurement; none of those tests was on a magnet or was in PBEsol+U."}, "notes": ["By symmetry, the optical modes are 10A2, seen in Raman spectra alone; and 13A1 + 9B1 + 13B2, seen in both Raman and infrared spectra.", "Only a few kinds of bond are examined in naming a mode's motion, so it may also stretch others.", "The lines are at their harmonic, transverse frequencies. Stability away from Γ wasn't calculated. Intensities are areas, averaged over directions and for a mole of the formula as it's written. A relative one has the largest as 100, and is null where symmetry forbids the line. Brackets give the direction of the field that is absorbed. Only the main shares of the kinetic energy are given.", "HSE06, or a U, can also open a gap in a crystal that is really a metal, and an insulator's response then doesn't apply to it.", "The remaining notes are on the crystal's structure and ground state.", "r²SCAN binds monovalent Cu in oxides too weakly against divalent Cu and the metal, by about 0.1 eV for each Cu atom in our test against measurement. So it makes Cu₂O unstable against CuO and Cu, though the real one is stable.", "Without a U, r²SCAN can turn an insulating oxide or halide with moments into a metal.", "r²SCAN can give a metal moments that are too large, or that the real one lacks, and can choose the wrong order."], "caution": "Some of these results are doubtful; see the notes after them.", "values": {"infrared_active_lines": 35, "strongest_line_cm-1": null}, "structure": {"cell": {"a": 6.423, "b": 5.471, "c": 5.244}, "sites": [["Cu", "2a", 0, 0.2342, 0], ["Cu", "4b", 0.2159, 0.6329, 0.0065], ["Ge", "2a", 0, 0.8781, 0.4553], ["O", "2a", 0, 0.1817, 0.5607], ["O", "2a", 0, 0.8695, 0.113], ["O", "4b", 0.2136, 0.709, 0.5709]], "relaxed_in": "r²SCAN", "starting_structure": "a calculated one from the Alexandria database"}, "ground_state": {"method": "r²SCAN", "program": "dft", "energy_above_hull_meV_per_atom": 117, "magnetic_order": "ferromagnetic", "kind_of_order_is_decided_in_this_method": false}, "notes_on_the_results": {"notes": ["In r²SCAN the gap is under 0.3 eV, so the crystal was relaxed again in PBEsol+U, with a U of 7 eV on Cu. These results are for that crystal, and the structure that is given is the one from which it began. The new cell is 1.0% larger, and its gap on the k-mesh is 0.21 eV. In PBEsol+U the gap is only 0.17 eV, under the 0.3 eV that we ask of an infrared spectrum. So the spectrum's numbers are only as calculated, and none but the number of lines counts as a value.", "The Born charges, as means over directions and each element's atoms, are 1.57 for Cu, 3.61 for Ge and −2.08 for O. A line's dipole needn't follow from the mean Born charges, since their principal values run from 0.86 to 3.06 for Cu and from −3.36 to −1.22 for O.", "The crystal has no gap in r²SCAN, and a separate run found one of 0.46 eV in HSE06.", "The remaining notes are on the crystal's structure and ground state.", "The magnetic order is undecided, since the lowest states are too close to rank with confidence."]}, "run_times": {"this_property": ["PBEsol+U single point, 6 runs (16 atoms, spin-polarised): from 17 s (36 k-points, light settings) to 2.0 min (256 k-points) on 4 vCPUs (Intel Xeon), summing to 5.2 min.", "PBEsol+U search for the lowest filling of the orbitals, 2 runs (16 atoms, 3×3×3 k-mesh, spin-polarised, light settings): 36 s to 6.7 min each on 4 vCPUs (Intel Xeon).", "PBEsol+U relaxation (16 atoms, 200 k-points, spin-polarised, 9 steps): 76 s on 16 vCPUs (Intel Xeon).", "PBEsol+U single point with band energies (16 atoms, 200 k-points, bands at 144 k-points, spin-polarised): 54 s on 16 vCPUs (Intel Xeon).", "PBEsol+U single point with band energies, 2 runs (16 atoms, 200 k-points, spin-polarised): 68 s (bands at 14 k-points) and 70 s (bands at 19 k-points) on 4 vCPUs (Intel Xeon).", "PBEsol+U DFPT Γ-point phonons, permittivity and Born charges with their ground state (16 atoms, 200 k-points, 2,352-point k-mesh for the field's response in a reduced basis, spin-polarised): 24 min on 32 vCPUs (Intel Xeon).", "Together these used 14 vCPU-hours."]}}